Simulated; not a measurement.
{"material": "amorphous SiO₂/largely crystalline HfO₂ with an oxide layer of 75% B and 25% Tm", "family": "dipole layers between amorphous silica and largely crystalline hafnia", "design": {"dopant": "Tm", "codopant": "B", "share": 75}, "added_cations_1e14_per_cm2": {"B": 5.44, "Tm": 1.81}, "method": "Learned potentials made this structure. NEP89 quenched the two films, and PET-MAD relaxed them, and then, with every mass set to 25 u, melted the middle of the stack at 5000 K, held it at 3200 K for 4.5 ps, cooled it to 1400 K in 9 ps and then to 100 K, and relaxed it. r²SCAN in our DFT code at 500 eV (PAW, Γ point, dipole correction) then relaxed it for up to 12 steps, towards 0.12 eV/Å. Atoms tagged 0 stayed where the potentials put them, and those tagged 2 moved as one body. The undoped stacks' and crystalline oxides' values were calculated beforehand in our DFT code, with the same PAW files. A threshold shift is the vacuum step of a blank, which is the same stack with a layer of HfO₂, less this stack's. The learned potential is poor for open 4f shells, so it melted Lu in place of Tm, and only the DFT relaxation tells the two apart. There Tm is trivalent, with its 4f electrons held in the core, so their levels are left out of the gap.", "check_against_measurements": "This method missed its check: for six elements, differences between mean shifts were 0.32 V off, where 0.25 was allowed and predicting no change gives 0.44. That supports a large change's direction, and not its size. The other quantities are unchecked. No measured shift was compared for B. No measured shift was compared for Tm.", "limits": "There is no silicon channel, gate metal or fixed charge, and the layer was put at the interface by hand. The potentials have no explicit long-range electrostatics. PET-MAD's energies favour large dipoles more than r²SCAN's do, so it probably exaggerates differences between layers. The slab's free faces can set its gap. The melt's height is fixed by an assumed volume for each oxide, which the added thickness mostly repeats.", "note": "This is one small glass. Its step scatters from glass to glass by 0.6 to 1.2 V, depending on the layer, so only the mean of many is a prediction. A state's shares are as our DFT code divides it among the atoms, and another division would give other shares.", "caution": "Some of these results are doubtful; see the notes after them.", "zero_of_the_shifts": "The blank only adds HfO₂ to HfO₂, which should shift nothing, yet its vacuum step lies 0.26 ± 0.05 V from that of the stack with no layer, for an unknown cause. So the zero of these shifts is unsure by about that much, and those from the blank were mostly more negative than the measured ones. This layer's mean shift is negative from the blank and positive from the stack with no layer, so the calculation doesn't show which way it moves a threshold.", "threshold_shift_of_all_cells_V": {"mean": -0.228, "standard_error": 0.086, "cells": 127, "mean_from_the_stack_with_no_layer": 0.036}, "r2SCAN": {"vacuum_step_hafnia_less_silica_eV": -2.601, "slab_gap_eV": 3.62, "highest_filled_state_shares": {"Si": 0.03, "O": 0.95, "Hf": 0.0, "B": 0.0, "Tm": 0.01}, "lowest_empty_state_shares": {"Si": 0.0, "O": 0.37, "Hf": 0.62, "B": 0.01, "Tm": 0.0}, "threshold_shift_V": 1.208, "largest_force_left_eV_per_angstrom": 0.093, "dopants": {"B": {"effective_coordination_number": 3.1, "oxygen_bond_angstrom": 1.394, "share_of_its_oxygens_on_Si": 0.18, "share_of_its_oxygens_on_Hf": 0.71}, "Tm": {"effective_coordination_number": 4.39, "oxygen_bond_angstrom": 2.158, "share_of_its_oxygens_on_Si": 0.83, "share_of_its_oxygens_on_Hf": 0.17}}, "Si_O_Si_bridges": 44, "oxygens_on_one_Si": 9, "O_O_bonds": 0}, "structure_from_the_learned_potentials": {"cell_angstrom": [10.5, 10.5, 29.0], "elements": "Si O O O O O O O O O Si Si O Si O O O O O Si O O Si Si Si O O Si O O O O O Si Si Si Si O O O Si O Si O O Si O Si O O O O O O O Si Si O O Si O Si Si O O Si O O O O O Si Hf Hf O Hf Hf O O O Hf O Hf O O O O O O O O O O O Hf Hf O O O O O O O O O O O Hf O O O Hf O Hf Hf O Hf O O Hf O Hf Hf O O Hf O O Hf O O Hf Hf O Hf O O O Hf O Hf O O Hf O O O B O B O O O B O Tm B O O B O Tm O B", "tags": "01001000000011111010000110011010001111010101011010101011001001100001111011121212221222222221112211222112122112121211121212221112211121211112122111111111111111111111", "positions_angstrom": [[1.001, 0.464, 6.35], [0.526, 9.17, 10.237], [0.733, 9.462, 5.723], [10.414, 1.648, 6.008], [3.651, 6.22, 11.65], [9.079, 9.995, 8.687], [3.467, 5.588, 7.562], [7.79, 6.24, 5.362], [2.524, 7.428, 5.736], [0.857, 7.606, 7.674], [3.625, 1.691, 6.813], [9.263, 5.832, 5.944], [8.958, 1.116, 12.23], [5.782, 8.515, 10.757], [6.367, 1.52, 12.207], [7.893, 3.584, 12.365], [7.324, 6.129, 12.014], [1.061, 4.887, 7.911], [1.018, 0.768, 12.756], [0.24, 6.236, 8.304], [2.949, 3.075, 7.3], [9.174, 3.035, 8.041], [0.988, 7.881, 6.072], [8.305, 4.92, 11.576], [3.529, 4.627, 11.221], [4.939, 6.402, 5.413], [7.831, 2.153, 5.984], [10.493, 1.484, 11.773], [0.145, 6.35, 9.875], [4.55, 7.909, 7.494], [4.634, 1.67, 10.279], [6.599, 3.22, 8.041], [0.977, 0.293, 7.955], [2.572, 4.368, 8.174], [7.782, 2.09, 11.744], [0.091, 10.364, 9.266], [0.715, 4.56, 12.616], [7.323, 9.06, 10.53], [10.41, 6.859, 5.352], [5.806, 8.203, 12.338], [3.802, 6.824, 6.529], [7.813, 2.214, 10.135], [9.294, 2.764, 6.418], [8.137, 4.712, 9.958], [5.089, 1.95, 6.146], [7.081, 7.398, 12.963], [3.02, 4.329, 9.724], [7.906, 3.385, 9.018], [0.164, 3.11, 11.958], [3.947, 0.714, 8.047], [1.349, 8.168, 15.569], [9.305, 6.053, 7.568], [0.116, 1.212, 10.184], [6.349, 5.993, 7.523], [2.352, 4.037, 12.194], [4.938, 2.164, 11.792], [7.565, 9.588, 9.017], [6.233, 4.165, 5.587], [1.365, 6.2, 12.761], [6.339, 5.727, 5.917], [6.504, 0.295, 8.792], [4.946, 0.446, 9.29], [2.922, 6.718, 13.033], [2.498, 0.951, 5.902], [7.126, 8.416, 7.998], [6.422, 2.822, 6.454], [9.533, 4.225, 5.692], [9.768, 5.394, 12.167], [5.634, 7.197, 9.817], [3.966, 1.723, 12.949], [4.705, 9.596, 10.212], [5.906, 7.376, 8.229], [1.645, 2.752, 19.548], [8.647, 2.918, 19.576], [7.015, 9.234, 19.892], [8.771, 7.019, 23.22], [3.906, 5.454, 18.281], [1.767, 8.273, 21.635], [3.53, 9.484, 20.024], [1.771, 0.298, 21.83], [3.52, 9.685, 22.119], [5.27, 8.273, 21.637], [10.31, 7.51, 16.724], [0.023, 5.869, 23.643], [3.52, 3.062, 23.59], [8.77, 5.546, 21.833], [0.02, 8.309, 23.592], [5.268, 3.022, 21.634], [7.016, 3.061, 23.589], [7.02, 8.311, 23.595], [3.521, 0.622, 23.644], [6.988, 1.499, 19.802], [0.11, 7.441, 18.756], [6.766, 7.206, 14.498], [3.52, 4.434, 22.119], [0.02, 9.684, 22.122], [8.523, 1.504, 15.394], [1.078, 9.981, 18.108], [0.021, 3.061, 23.588], [7.019, 0.622, 23.648], [1.771, 3.024, 21.634], [3.4, 1.85, 19.611], [2.798, 2.519, 15.683], [3.521, 5.871, 23.646], [4.988, 6.776, 16.349], [8.769, 8.273, 21.637], [5.272, 0.298, 21.829], [7.014, 0.216, 18.265], [2.03, 3.992, 18.065], [5.269, 5.548, 21.83], [10.47, 9.583, 20.105], [7.02, 9.684, 22.123], [9.038, 8.318, 15.278], [1.772, 7.018, 23.217], [4.662, 2.337, 16.367], [10.229, 2.782, 16.52], [5.192, 2.708, 19.541], [8.769, 0.297, 21.834], [3.109, 7.299, 18.734], [5.271, 1.769, 23.217], [7.087, 4.063, 19.936], [8.77, 1.769, 23.219], [5.27, 7.019, 23.22], [7.018, 5.872, 23.643], [10.386, 3.956, 19.982], [5.062, 8.192, 19.472], [5.038, 3.777, 17.677], [0.021, 0.622, 23.644], [1.771, 1.771, 23.217], [5.515, 6.381, 19.059], [9.092, 10.098, 18.357], [1.799, 8.637, 19.421], [7.019, 4.435, 22.119], [5.269, 1.221, 17.867], [0.021, 4.434, 22.118], [0.905, 4.077, 14.189], [8.225, 7.592, 17.616], [3.873, 6.205, 14.228], [8.891, 8.362, 19.465], [1.773, 5.549, 21.827], [1.214, 4.097, 16.206], [3.516, 8.312, 23.589], [8.769, 3.023, 21.635], [6.758, 8.055, 16.282], [7.112, 10.186, 16.062], [0.2, 8.645, 13.552], [3.728, 4.375, 19.997], [7.251, 0.958, 15.489], [8.581, 8.178, 12.892], [9.041, 2.144, 16.502], [6.147, 1.712, 15.233], [5.735, 9.036, 17.781], [2.514, 8.266, 13.415], [3.993, 6.2, 15.6], [0.031, 5.687, 16.368], [2.151, 2.245, 13.603], [10.48, 0.055, 18.821], [4.881, 3.812, 11.589], [3.074, 5.437, 16.298], [1.401, 8.397, 14.25], [0.06, 1.418, 19.224], [0.038, 7.616, 11.454], [8.231, 2.086, 17.653], [9.398, 8.428, 13.988]]}, "structure_after_r2SCAN": {"cell_angstrom": [10.5, 10.5, 29.0], "elements": "Si O O O O O O O O O Si Si O Si O O O O O Si O O Si Si Si O O Si O O O O O Si Si Si Si O O O Si O Si O O Si O Si O O O O O O O Si Si O O Si O Si Si O O Si O O O O O Si Hf Hf O Hf Hf O O O Hf O Hf O O O O O O O O O O O Hf Hf O O O O O O O O O O O Hf O O O Hf O Hf Hf O Hf O O Hf O Hf Hf O O Hf O O Hf O O Hf Hf O Hf O O O Hf O Hf O O Hf O O O B O B O O O B O Tm B O O B O Tm O B", "tags": "01001000000011111010000110011010001111010101011010101011001001100001111011121212221222222221112211222112122112121211121212221112211121211112122111111111111111111111", "positions_angstrom": [[1.001, 0.464, 6.35], [0.487, 9.157, 10.244], [0.733, 9.462, 5.723], [10.414, 1.648, 6.008], [3.51, 6.194, 11.733], [9.079, 9.995, 8.687], [3.467, 5.588, 7.562], [7.79, 6.24, 5.362], [2.524, 7.428, 5.736], [0.857, 7.606, 7.674], [3.625, 1.691, 6.813], [9.263, 5.832, 5.944], [8.825, 1.01, 12.195], [5.756, 8.513, 10.743], [6.251, 1.485, 12.221], [7.796, 3.505, 12.386], [7.152, 6.015, 12.088], [1.061, 4.887, 7.911], [0.87, 0.62, 12.759], [0.24, 6.236, 8.304], [2.949, 3.075, 7.3], [9.174, 3.035, 8.041], [0.988, 7.881, 6.072], [8.165, 4.852, 11.602], [3.41, 4.606, 11.261], [4.939, 6.402, 5.413], [7.831, 2.153, 5.984], [10.366, 1.376, 11.781], [0.121, 6.354, 9.881], [4.55, 7.909, 7.494], [4.593, 1.677, 10.271], [6.599, 3.22, 8.041], [0.977, 0.293, 7.955], [2.572, 4.368, 8.174], [7.671, 2.026, 11.73], [0.085, 10.356, 9.257], [0.566, 4.502, 12.64], [7.309, 9.046, 10.532], [10.41, 6.859, 5.352], [5.704, 8.18, 12.318], [3.802, 6.824, 6.529], [7.777, 2.207, 10.133], [9.294, 2.764, 6.418], [8.052, 4.704, 9.979], [5.089, 1.95, 6.146], [6.884, 7.301, 13.003], [2.984, 4.329, 9.738], [7.906, 3.385, 9.018], [0.069, 2.98, 12.08], [3.947, 0.714, 8.047], [1.094, 7.993, 15.701], [9.305, 6.053, 7.568], [0.068, 1.192, 10.193], [6.349, 5.993, 7.523], [2.192, 4.006, 12.181], [4.818, 2.128, 11.808], [7.565, 9.588, 9.017], [6.233, 4.165, 5.587], [1.193, 6.137, 12.806], [6.339, 5.727, 5.917], [6.504, 0.295, 8.792], [4.943, 0.455, 9.284], [2.738, 6.63, 13.11], [2.498, 0.951, 5.902], [7.126, 8.416, 7.998], [6.422, 2.822, 6.454], [9.533, 4.225, 5.692], [9.642, 5.31, 12.149], [5.623, 7.188, 9.817], [3.806, 1.652, 12.924], [4.695, 9.603, 10.199], [5.906, 7.376, 8.229], [1.261, 2.558, 19.612], [8.257, 2.718, 19.647], [6.628, 9.019, 19.975], [8.369, 6.768, 23.303], [3.501, 5.243, 18.384], [1.365, 8.022, 21.719], [3.145, 9.258, 20.115], [1.369, 0.047, 21.914], [3.118, 9.434, 22.202], [4.868, 8.022, 21.721], [10.018, 7.341, 16.804], [-0.379, 5.618, 23.727], [3.118, 2.811, 23.674], [8.368, 5.295, 21.917], [-0.382, 8.057, 23.676], [4.866, 2.771, 21.717], [6.614, 2.81, 23.673], [6.618, 8.06, 23.678], [3.119, 0.371, 23.727], [6.609, 1.291, 19.854], [-0.263, 7.234, 18.851], [6.483, 7.092, 14.521], [3.118, 4.183, 22.202], [-0.382, 9.432, 22.205], [8.228, 1.315, 15.461], [0.688, 9.776, 18.204], [-0.381, 2.809, 23.672], [6.617, 0.37, 23.732], [1.369, 2.772, 21.718], [2.995, 1.622, 19.68], [2.52, 2.389, 15.712], [3.119, 5.62, 23.73], [4.708, 6.592, 16.424], [8.367, 8.022, 21.721], [4.87, 0.046, 21.913], [6.651, 0.014, 18.317], [1.662, 3.812, 18.136], [4.867, 5.297, 21.914], [10.069, 9.37, 20.192], [6.618, 9.433, 22.207], [8.794, 8.142, 15.35], [1.37, 6.767, 23.301], [4.359, 2.178, 16.42], [9.916, 2.618, 16.575], [4.788, 2.478, 19.61], [8.367, 0.046, 21.918], [2.707, 7.09, 18.797], [4.869, 1.518, 23.301], [6.697, 3.848, 20.032], [8.368, 1.518, 23.302], [4.868, 6.768, 23.303], [6.616, 5.621, 23.727], [9.994, 3.745, 20.068], [4.688, 7.995, 19.534], [4.668, 3.587, 17.783], [-0.381, 0.37, 23.728], [1.369, 1.519, 23.301], [5.104, 6.174, 19.176], [8.709, 9.882, 18.44], [1.415, 8.432, 19.509], [6.617, 4.183, 22.202], [4.899, 1.036, 17.921], [-0.381, 4.183, 22.202], [0.744, 4.035, 14.229], [7.879, 7.398, 17.676], [3.624, 6.026, 14.311], [8.502, 8.129, 19.528], [1.371, 5.297, 21.911], [0.903, 3.931, 16.243], [3.114, 8.061, 23.673], [8.367, 2.772, 21.719], [6.427, 7.872, 16.333], [6.791, 10.01, 16.124], [0.001, 8.495, 13.661], [3.31, 4.138, 20.088], [6.954, 0.783, 15.553], [8.379, 8.07, 12.971], [8.733, 1.965, 16.564], [5.857, 1.556, 15.318], [5.399, 8.839, 17.842], [2.333, 8.153, 13.594], [3.711, 6.015, 15.682], [-0.282, 5.518, 16.435], [1.96, 2.166, 13.567], [10.084, -0.155, 18.919], [4.742, 3.782, 11.679], [2.774, 5.264, 16.372], [1.182, 8.243, 14.384], [-0.332, 1.209, 19.323], [-0.095, 7.618, 11.45], [7.906, 1.903, 17.709], [9.191, 8.276, 14.07]]}, "notes_on_the_results": {"known_limit": "Where our DFT code holds a lanthanide's 4f shell in the core, it uses pslibrary's PAW files with an added f projector. That projector was set by agreement with VASP, so a repeat in VASP isn't wholly independent. "}, "run_times": ["melt and quench of 2 cells with the learned potential PET-MAD, 64 runs (164 atoms): 2,099 to 4,952 s each on 4 vCPUs (AMD EPYC, Intel Xeon).", "r²SCAN relaxation in our DFT code, 128 runs (164 atoms): 104 to 811 s each on 16 vCPUs (AMD EPYC, Intel Xeon).", "HSE06 single point in our DFT code, 4 runs (164 atoms): 453 to 1,046 s each on 16 vCPUs (AMD EPYC, Intel Xeon)."]}